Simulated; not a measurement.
{"formula": "ThAu2Si2", "space_group": "I4/mmm", "property": "surface energy and work function", "of": {"face": "(1 0 1)", "termination": "half a plane of Th, with Au at 1.00 Å beneath it as cut"}, "method": {"name": "r²SCAN on a slab", "program": "dft", "known_error": "In our r²SCAN tests, work functions were 0.2 eV too low on average and up to 0.7 (37 faces of 16 crystals), and five elements' mean surface energies within 21% of measurement; compounds' are untested."}, "notes": ["The surface stress is rough: in our test on one face of a metal, it went from 0.8 to 1.9 N/m with the mesh and the thickness.", "The cut leaves half of one plane on each side, and a face that ends in a whole plane can have very different values.", "The cut breaks 16.7 Th–Au (3.33 Å), 16.7 Th–Si (3.29 Å), 8.4 Au–Au (3.08 Å) and 8.4 Au–Si (2.57 Å) bonds per nm², for the two new faces together.", "The slab is bare and stoichiometric. A learned potential (PET-OMat) chose its cut and starting positions, from which r²SCAN relaxed it. A reconstruction may have been missed, and no other thickness was tried.", "The values leave out spin–orbit coupling."], "caution": "Some of these results are doubtful; see the notes after them.", "structure": {"cell": {"a": 4.355, "c": 10.098}, "sites": [["Th", "2a", 0, 0, 0], ["Au", "4d", 0, 0.5, 0.25], ["Si", "4e", 0, 0, 0.3855]], "relaxed_in": "r²SCAN", "starting_structure": "a calculated one from the Materials Project", "slab": {"atoms": 40, "thickness_A": 16.0, "surface_cell": {"a": 4.35, "b": 11.0, "gamma": 90.0}}}, "values": {"surface_energy_J_per_m2": 1.15, "work_function_eV": 3.46, "tensile_surface_stress_averaged_over_directions_N_per_m": 1.6, "outer_atoms_move_out_from_slab_middle_A": {"Th": -0.42}}, "ground_state": {"method": "r²SCAN", "program": "dft", "energy_above_hull_meV_per_atom": 2, "magnetic_order": "none"}, "notes_on_the_results": {"notes": ["Relaxing moves Au atoms by up to 1.1 Å, so the values are of a face that has rearranged, and may no longer end as it was cut.", "Another cut of this face gives 1.2 J/m², as the mean of its two sides."]}, "run_times": {"this_property": ["The learned potential PET-OMat, first guess at the structure, which DFT may not use (5 atoms): 13 s on 4 vCPUs (AMD EPYC).", "The learned potential PET-OMat, screening and relaxations of candidate slabs, 3 runs (at most 112 atoms): from 33 s (1 face) to 2.4 min (12 faces) on 16 vCPUs, summing to 3.6 min.", "r²SCAN relaxation in a fixed cell, 4 runs (cell with vacuum): from 37 s (30 atoms, 36 k-points, 5 steps) to 2.0 min (30 atoms, 45 k-points, 7 steps) on 16 vCPUs, summing to 4.6 min.", "r²SCAN single point, 6 runs: from 28 s (10 atoms, 1,105 k-points) to 94 s (40 atoms, 65 k-points, cell with vacuum) on 16 vCPUs (Intel Xeon), summing to 5.5 min.", "r²SCAN single point, 2 runs (5 atoms): 72 s (2,873 k-points) and 1.7 min (2,275 k-points) on 4 vCPUs (Intel Xeon).", "Together these used 3.8 vCPU-hours.", "These runs were for 4 cuts of its faces together."]}}